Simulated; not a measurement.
{"formula": "La3CuO6", "space_group": "P2/m", "property": "shifts of the vibrations at Γ with pressure", "method": {"name": "harmonic modes at Γ, from force constants by perturbation theory in r²SCAN, in cells with 2% less and more volume, with the shape and atoms relaxed", "program": "The DFT code, with our own scripts for the modes and their slopes", "known_error": "In our tests on 14 insulators without moments, half of 62 measured slopes, all under 10 cm⁻¹ per GPa, were met within 0.4, and nine in ten within 1.1."}, "notes": ["A Grüneisen parameter is −d ln ν/d ln V, and a slope is that times the frequency over the bulk modulus, both at zero pressure and 0 K.", "In our tests, two codes' Grüneisen parameters differed by up to 0.15 for lines above 170 cm⁻¹, and mostly by up to 0.4 for those from 90 to 150, and none under 90 was compared. For a line near 90 cm⁻¹ that pressure softens fast, they were −5.9 and −4.4.", "Polar modes are taken at their transverse frequencies.", "The cell's angles change too, so the axes' changes needn't add up to the volume's.", "The remaining notes are on the crystal's structure and ground state.", "In our tests on oxides and fluorides of Cu or Ag that is beyond divalent, the gap in r²SCAN was typically 45 to 65% narrower than HSE06's, which may itself be too wide."], "structure": {"cell": {"a": 3.983, "b": 5.605, "c": 6.849, "beta": 103.64}, "sites": [["La", "1a", 0, 0, 0], ["La", "2n", 0.3857, 0.5, 0.7191], ["Cu", "1c", 0, 0, 0.5], ["O", "2j", 0.5, 0.2546, 0], ["O", "4o", 0.1296, 0.237, 0.3439]], "relaxed_in": "r²SCAN", "starting_structure": "a calculated one, made by putting other elements into a structure from the Materials Project or the Crystallography Open Database and relaxing it with the learned potential PET-OMat"}, "values": {"highest_mode_slope_cm-1_per_GPa": 5.1, "highest_mode_gruneisen_parameter": 1.07, "least_gruneisen_parameter_of_modes_from_50_cm-1": 0.74, "modes": [{"frequency_cm-1": 84, "symmetry": "Bg", "allowed_in": "Raman", "gruneisen_parameter": 5.7, "slope_cm-1_per_GPa": 3.8, "kinetic_energy_and_motion": "La 76%, O 24%"}, {"frequency_cm-1": 115, "symmetry": "Ag", "allowed_in": "Raman", "gruneisen_parameter": 1.6, "slope_cm-1_per_GPa": 1.5, "kinetic_energy_and_motion": "La 97%"}, {"frequency_cm-1": 119, "symmetry": "Bu", "allowed_in": "infrared", "gruneisen_parameter": 1.7, "slope_cm-1_per_GPa": 1.6, "kinetic_energy_and_motion": "La 97%"}, {"frequency_cm-1": 123, "symmetry": "Bu", "allowed_in": "infrared", "gruneisen_parameter": 1.4, "slope_cm-1_per_GPa": 1.3, "kinetic_energy_and_motion": "La 96%"}, {"frequency_cm-1": 145, "symmetry": "Bu", "allowed_in": "infrared", "gruneisen_parameter": 3.3, "slope_cm-1_per_GPa": 3.8, "kinetic_energy_and_motion": "Cu 39%, O 34%, La 27%; shifts CuO₄ groups"}, {"frequency_cm-1": 151, "symmetry": "Au", "allowed_in": "infrared", "gruneisen_parameter": 2.8, "slope_cm-1_per_GPa": 3.4, "kinetic_energy_and_motion": "La 35%, O 35%, Cu 30%; shifts CuO₄ groups"}, {"frequency_cm-1": 165, "symmetry": "Bu", "allowed_in": "infrared", "gruneisen_parameter": 2.0, "slope_cm-1_per_GPa": 2.6, "kinetic_energy_and_motion": "Cu 58%, La 24%, O 18%; shifts CuO₄ groups"}, {"frequency_cm-1": 192, "symmetry": "Bg", "allowed_in": "Raman", "gruneisen_parameter": 3.54, "slope_cm-1_per_GPa": 5.4, "kinetic_energy_and_motion": "O 79%, La 21%; turns CuO₄ groups"}, {"frequency_cm-1": 203, "symmetry": "Ag", "allowed_in": "Raman", "gruneisen_parameter": 1.76, "slope_cm-1_per_GPa": 2.8, "kinetic_energy_and_motion": "La 92%"}, {"frequency_cm-1": 203, "symmetry": "Au", "allowed_in": "infrared", "gruneisen_parameter": 1.95, "slope_cm-1_per_GPa": 3.1, "kinetic_energy_and_motion": "La 79%, O 17%"}, {"frequency_cm-1": 233, "symmetry": "Bg", "allowed_in": "Raman", "gruneisen_parameter": 1.52, "slope_cm-1_per_GPa": 2.8, "kinetic_energy_and_motion": "O 97%; turns CuO₄ groups"}, {"frequency_cm-1": 284, "symmetry": "Bu", "allowed_in": "infrared", "gruneisen_parameter": 1.55, "slope_cm-1_per_GPa": 3.5, "kinetic_energy_and_motion": "O 82%; stretches La–O"}, {"frequency_cm-1": 286, "symmetry": "Au", "allowed_in": "infrared", "gruneisen_parameter": 1.78, "slope_cm-1_per_GPa": 4.0, "kinetic_energy_and_motion": "O 92%; stretches La–O"}, {"frequency_cm-1": 308, "symmetry": "Au", "allowed_in": "infrared", "gruneisen_parameter": 1.51, "slope_cm-1_per_GPa": 3.7, "kinetic_energy_and_motion": "O 91%; bends CuO₄ groups"}, {"frequency_cm-1": 309, "symmetry": "Ag", "allowed_in": "Raman", "gruneisen_parameter": 1.61, "slope_cm-1_per_GPa": 4.0, "kinetic_energy_and_motion": "O 91%; turns CuO₄ groups"}, {"frequency_cm-1": 316, "symmetry": "Bg", "allowed_in": "Raman", "gruneisen_parameter": 1.48, "slope_cm-1_per_GPa": 3.7, "kinetic_energy_and_motion": "O 100%; stretches La–O"}, {"frequency_cm-1": 326, "symmetry": "Bu", "allowed_in": "infrared", "gruneisen_parameter": 0.94, "slope_cm-1_per_GPa": 2.4, "kinetic_energy_and_motion": "O 78%, Cu 21%; bends CuO₄ groups"}, {"frequency_cm-1": 362, "symmetry": "Bg", "allowed_in": "Raman", "gruneisen_parameter": 1.27, "slope_cm-1_per_GPa": 3.6, "kinetic_energy_and_motion": "O 100%; stretches La–O"}, {"frequency_cm-1": 385, "symmetry": "Au", "allowed_in": "infrared", "gruneisen_parameter": 0.88, "slope_cm-1_per_GPa": 2.7, "kinetic_energy_and_motion": "O 83%, Cu 17%; bends CuO₄ groups"}, {"frequency_cm-1": 394, "symmetry": "Bu", "allowed_in": "infrared", "gruneisen_parameter": 0.74, "slope_cm-1_per_GPa": 2.3, "kinetic_energy_and_motion": "O 82%, Cu 17%; bends CuO₄ groups"}, {"frequency_cm-1": 424, "symmetry": "Ag", "allowed_in": "Raman", "gruneisen_parameter": 0.86, "slope_cm-1_per_GPa": 2.9, "kinetic_energy_and_motion": "O 100%; bends CuO₄ groups"}, {"frequency_cm-1": 449, "symmetry": "Bu", "allowed_in": "infrared", "gruneisen_parameter": 1.04, "slope_cm-1_per_GPa": 3.7, "kinetic_energy_and_motion": "O 92%; stretches La–O"}, {"frequency_cm-1": 467, "symmetry": "Bg", "allowed_in": "Raman", "gruneisen_parameter": 1.52, "slope_cm-1_per_GPa": 5.6, "kinetic_energy_and_motion": "O 100%; stretches Cu–O antisymmetrically"}, {"frequency_cm-1": 534, "symmetry": "Au", "allowed_in": "infrared", "gruneisen_parameter": 1.44, "slope_cm-1_per_GPa": 6.1, "kinetic_energy_and_motion": "O 67%, Cu 33%; stretches Cu–O antisymmetrically"}, {"frequency_cm-1": 553, "symmetry": "Ag", "allowed_in": "Raman", "gruneisen_parameter": 0.88, "slope_cm-1_per_GPa": 3.9, "kinetic_energy_and_motion": "O 98%; stretches La–O"}, {"frequency_cm-1": 596, "symmetry": "Ag", "allowed_in": "Raman", "gruneisen_parameter": 1.05, "slope_cm-1_per_GPa": 5.0, "kinetic_energy_and_motion": "O 100%; stretches Cu–O symmetrically"}, {"frequency_cm-1": 605, "symmetry": "Bu", "allowed_in": "infrared", "gruneisen_parameter": 1.07, "slope_cm-1_per_GPa": 5.1, "kinetic_energy_and_motion": "O 79%, Cu 20%; stretches Cu–O antisymmetrically"}], "bulk_modulus_GPa": 126, "percent_change_of_axes_for_1_percent_of_volume": {"a": 0.28, "b": 0.27, "c": 0.4}}, "ground_state": {"method": "r²SCAN", "program": "dft", "energy_above_hull_meV_per_atom": 2, "magnetic_order": "none"}, "notes_on_the_results": {"notes": ["A separate calculation of its harmonic spectrum, by frozen waves, found no imaginary mode at its own wavevectors.", "The remaining notes are on the crystal's structure and ground state.", "The crystal's relaxation began in space group P-1 with 10 atoms in the primitive cell, and ended within 0.03 Å of the higher symmetry of space group P2/m."]}, "run_times": {"this_property": ["r²SCAN relaxation in a fixed cell, 7 runs (10 atoms, 288 k-points): from 10 s (1 step) to 17 s (5 steps) on 16 vCPUs (AMD EPYC), summing to 99 s.", "r²SCAN DFPT Γ-point phonons with their ground state, 3 runs (10 atoms, 144 k-points): 16 to 25 s each on 16 vCPUs (AMD EPYC), summing to 64 s.", "Together these used 43 vCPU-minutes."]}}